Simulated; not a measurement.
{"formula": "Bi12TiO20", "space_group": "I23", "property": "point defect", "of": {"defect": "Tb on Bi's site"}, "method": {"name": "r²SCAN supercell at one k-point, searched from several starting structures in PBEsol, corrected for its size, and set against HSE06's band edges, with the 4f electrons of Tb held in the core, as many as Tb³⁺ has", "program": "VASP 6.6.1, with our DFT code for the band edges and the permittivity, and pydefect 0.10.1 for the correction", "known_error": "This sort of defect wasn't checked systematically, but donors' levels deeper than 0.1 eV were 0.4 eV from measured ones on average, and anion vacancies' 0.6 eV; any level at which the 4f shell of Tb gains or loses an electron is missing, and so is any charge that needs one; formation energies were 0.5 eV off for Schottky and Frenkel pairs, nearly all in halides, and a like calculation of neutral oxygen vacancies was 0.8 eV off."}, "notes": ["The band edges are HSE06's, by our DFT code, 3.5 eV apart. Aligned by the mean electrostatic potential, HSE06's valence-band top lies 0.49 eV below r²SCAN's, and its conduction-band bottom 0.21 eV above r²SCAN's, whose gap is 2.83 eV with the supercell's settings. These values leave out spin–orbit coupling, which narrows the ground state's gap by 0.29 eV. Unless it is said below, a deep level stays put while those edges move, so its depth changes by that edge's shift.", "An electron that might trap itself beside it wasn't sought. This Tb has no valence electron left to give once the defect's charge is 0, so at +4 the further holes are on the host's atoms. Only the nearest neighbours are listed, so longer bonds may be left out.", "The remaining notes are on the crystal's structure and ground state.", "With spin–orbit coupling a gap in r²SCAN is usually too narrow, so it needn't be nearer the real one than the gap without."], "caution": "Some of these results are doubtful; see the notes after them.", "structure": {"cell": {"a": 10.216}, "sites": [["Bi", "24f", 0.0159, 0.1769, 0.3189], ["Ti", "2a", 0, 0, 0], ["O", "8c", 0.1932, 0.1932, 0.1932], ["O", "8c", 0.3967, 0.3967, 0.3967], ["O", "24f", 0.0125, 0.3667, 0.7479]], "relaxed_in": "r²SCAN", "starting_structure": "a calculated one from the Materials Project"}, "values": {"stable_charges": null, "transition_levels": null, "formation_energy_with_fermi_level_at_valence_band_top_eV": null, "formation_energy_with_fermi_level_in_mid_gap_eV": null}, "ground_state": {"method": "r²SCAN", "program": "our DFT code", "energy_above_hull_meV_per_atom": 0, "magnetic_order": "none"}, "notes_on_the_results": {"notes": ["Charges from +4 to −2 were calculated, in a supercell of 66 atoms whose images lie 10.2 Å apart. There, at one mean-value k-point, away from Γ, VASP relaxed 25 defect structures with PBEsol, and then, with r²SCAN, the best at each charge that the defect held. A relaxation stops, often at its first step in the second functional, once it is predicted to gain under 4 meV more in the first or 8 meV in the second, and that gain is counted. One that runs out of steps may have up to 50 meV left. The size correction (after Kumagai and Oba) uses a static permittivity of 42.", "The defect's levels aren't settled, since at a charge of +4 the whole cell rearranged. Started from the same rearrangement, the perfect supercell gains nothing that matters in PBEsol, so the rearrangement is the defect's own, and reaches too far for this cell.", "The study goes on without counting those runs of the defect, so none of the numbers below is settled. As the Fermi level rises through the gap, the defect's charge goes from +4 to 0, then −2. (+4/0) isn't settled: at a charge of +1, its electron might trap itself in so polar a crystal, and no distortion that would trap it was calculated. The charge of 0 may not be stable at all, since the state at a charge of +1 may lie lower. (0/−2) isn't settled: at a charge of −1, its hole might trap itself in so polar a crystal, and no distortion that would trap it was calculated. Whatever that state's energy, the charges 0 and −2 cross 3.11 eV above the valence-band top and 0.42 eV below the conduction-band bottom. The charge of 0 may not be stable at all, since the state at a charge of −1 may lie lower.", "At a charge of 0, it has 6 O at 2.12 to 2.54 Å, where Bi had 4 O at 2.08 to 2.60 Å, and lies 0.4 Å off the site. At a charge of −2, it has 5 O at 2.16 to 2.48 Å, where Bi had 4 O at 2.08 to 2.63 Å, and one O atom has moved 1.6 Å towards the defect's site. At a charge of +4, it has 7 O at 2.26 to 2.52 Å, where Bi had 4 O at 2.08 to 2.60 Å, and lies 0.8 Å off the site, and 2 O atoms have moved 1.0 to 1.1 Å off their sites, and two O have formed a bond of 1.52 Å.", "Formation energy, not settled: 0.85 eV with the Fermi level in mid-gap (−1.24 eV at the valence-band top and 0.02 eV at the conduction-band bottom), under the conditions of growth that favour the defect most, with chemical potentials, counted from the elements at 0 K, of −8.24 eV for Tb and −1.58 eV for Bi, in equilibrium with solid Tb₃Bi₅O₁₂ (structure by analogy) and solid Tb₂Ti₂O₇ from the Materials Project. Where the energy is below zero, the defect would form until it had moved the Fermi level. The competing phases have Tb only as trivalent, so a real phase with another valence could raise the defect's least cost.", "At a charge of +4 the defect can capture an electron from the conduction-band bottom, which frees 2.98 eV. Its luminescence isn't settled, since its levels aren't, so these numbers are only for information. The atoms then move, by 10.5 amu^½ Å in mass-weighted distance, and give 1.07 eV to phonons, so the emission peaks at 1.91 eV. Of that relaxation, 0.19 eV is the correction for the cell's size, mostly for the ions' polarisation beyond it. The motion and its forces are only those within the cell. By the forces that set off that motion, the phonons' mean energy is 51 meV, and so the Huang–Rhys factor is 21. That makes the band 0.55 eV wide at half its height in the cold, and 0.63 eV at 300 K. The two states' parabolas cross 0.85 eV up, which is the classical barrier to capture without light. Any error in HSE06's gap passes into these energies. This capture is at the level (+4/+3), 0.55 eV above the valence-band top and 2.98 eV below the conduction-band bottom. That isn't among the levels above, since the state at a charge of +3 misses being stable by 0.02 eV where it comes nearest. In that state, with one unpaired electron and 73% of the atoms' spin on two O, it has 7 O at 2.27 to 2.56 Å, where Bi had 3 O at 2.08 to 2.23 Å, and lies 0.8 Å off the site, and one O atom has moved 1.0 Å off its site, and two O have formed a bond of 1.39 Å.", "At a charge of +4 at least one starting structure didn't settle, or rearranged the whole cell, and is left out. The 4f electrons of Tb are held in the core, so any band edge, level or trapping that they would bring is left out.", "These further numbers aren't settled. Another state at a charge of +4 isn't counted, since the whole cell rearranged. If it is counted, then by r²SCAN's own states, at +4, +3, +2, 0 and −2, (+4/0) lies 0.62 eV above the valence-band top. At a charge of +1 the search for a trapped hole found one that is bound by 0.34 eV, but only 22% of it lies on its leading atom. The distortion that traps the hole costs 0.72 eV, so that its light would peak at 2.46 eV. With a calculated band mass of 0.87 free-electron masses, a hydrogen-like model would bind the electron at a charge of +1 by roughly 0.027 eV. With a calculated band mass of 1.3 free-electron masses, a hydrogen-like model would bind the hole at a charge of −1 by roughly 0.041 eV.", "The remaining notes are on the crystal's structure and ground state.", "The ground state's band edges weren't searched for again with spin–orbit coupling, so its gap with that may be too wide.", "Without spin–orbit coupling, a wide gap in r²SCAN of an oxide of Bi is typically within about 10% of the measured edge of absorption."]}, "run_times": {"this_property": ["Our DFT code, r²SCAN single point (33 atoms, 5×5×5 k-mesh): 18 s on 16 vCPUs (AMD EPYC).", "Our DFT code, HSE06 single point with band energies (33 atoms, 3×3×3 k-mesh, bands at 2 k-points): 2.4 min on 16 vCPUs (AMD EPYC).", "Our DFT code, r²SCAN single point with band energies (33 atoms, 32 k-points, bands at 4 k-points): 29 s on 4 vCPUs (AMD EPYC).", "Our DFT code, r²SCAN DFPT Γ-point phonons, permittivity and Born charges with their ground state (33 atoms, 3×3×3 k-mesh, further k-points of its own for the field's response): 3.2 min on 16 vCPUs (AMD EPYC).", "pydefect, finite-size charge corrections, 35 runs: 2 to 7 s each on 4 vCPUs, summing to 1.9 min.", "Its runs, timed or not, include those on the perfect crystal, and any on an element, but not those behind its hull of competing phases."]}}